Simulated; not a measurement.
{"fragment": "Rh(EtCp)(cod)", "formula": "RhC15H21", "covered_by": "O*, 12 in the cell, or 7.6 a nm²", "abbreviations": {"EtCp": "ethylcyclopentadienyl, C7H9", "cod": "1,5-cyclooctadiene, C8H12"}, "face": "Rh(111)", "about": "Part of a network of reactions for the thermal atomic layer deposition of Rh on itself. The slab was cut from the crystal at rev-vdW-DF2's lattice (a = 3.811 Å), and is 6.6 Å thick, with its lowest 50% of atoms held. In rev-vdW-DF2's tests of this slab with Cl, CO and an adatom, a finer k-mesh than the energies' moved an energy of adsorption by up to 0.01 eV (0.6%), a wider cell (where the site was the same) by 0.04 eV (2.1%), and more held layers by 0.06 eV (3.0%), where the percentages are of those energies' mean size. The clean slab has no moment in rev-vdW-DF2, but r²SCAN+rVV10 has a magnetic state that is 3 meV an atom lower, which isn't used.", "method": "Plane-wave PAW DFT in our DFT code. rev-vdW-DF2 made the structures and vibrations, from starts that learned potentials proposed, and r²SCAN+rVV10, optB88-vdW and RPBE are single points on those structures. optB88-vdW is close kin to rev-vdW-DF2, so their agreement shows little. RPBE has no dispersion, so it binds large fragments too weakly, to the slab and to each other. A star marks what is adsorbed. Energies are electronic, with no zero-point energy unless they say so. PET-MAD ran with D3 dispersion. The slab is Rh100, with its lowest 50 atoms held, in a cell of 1.57 nm² by 27.5 Å, with a dipole correction. Its k-mesh is 2×2 shifted for structures and 3×3 for energies, which are extrapolated from a Gaussian smearing of 0.2 eV. Each energy had a search for lower electronic states. rev-vdW-DF2's also tested for a magnet, and the other methods have spin only where it found one. In a bond or a structure the slab's atoms are marked (s) and the layer's (l), and z is from the slab's highest atom under the layer alone. Atoms count as bonded within 1.22 times the sum of their covalent radii plus 0.1 Å, and hollows of different stacking aren't told apart. Wavenumbers are with the slab held still, so by the reduced mass the stretch of a bond to one of its atoms is too low, by up to about half where that atom is much the lighter. The layer is held still too, so the stretch of a heavy atom's bond to one of its light atoms can be several times too low. The layer's copies are spectators, and whatever the equation names is added to them. Every structure has that same count, which stay whole on the slab but are arranged anew, and its energy is taken against the layer alone, as its own search arranged it, which needn't be the lowest way. What is added can squeeze the spectators into the rest of a small cell, which can cost more than on a wide face at this coverage. Only a metal atom that is added, bare or in a complex, may bond to spectators, and not if one of its ligands is their like. Any other bond to one counts as another species, and so as another step. Whether such a layer would form, or last at a process's temperature, isn't tested here.", "the_layer_alone_in_rev-vdW-DF2": {"copies_by_their_bonds": {"O to 3 Rh": 12}}, "known_errors": ["Against 9 binding energies of H, O and small molecules on Ru, Rh and Ir, derived from measurements, the mean absolute error was 0.33 eV (29% of the mean size) in rev-vdW-DF2, 0.49 (43%) in r²SCAN+rVV10, 0.33 (29%) in optB88-vdW and 0.29 (25%) in RPBE. In rev-vdW-DF2, all of them were too strong. RPBE's error is mostly that of NH₃ and two alkanes, which it binds too weakly or not at all. In rev-vdW-DF2, 7 differences between them of over 0.2 eV (0.61 on average) were 25% off, and 100% had the right sign. So rev-vdW-DF2 missed our pass mark (0.2 eV and 25%, with differences under 50% off and 85% right in sign). Trends between faces are barely tested. No measured case had a halogen, a precursor or a large ligand, or was on Mo or a compound.", "In all 26 whole reactions that were checked against tabulated enthalpies (of metal halides, carbonyls and RuO₄), all four methods put the way from the gaseous precursor to the film too far uphill, by a mean 1.6 to 1.9 eV a molecule (47% to 57% of the mean size). Their spread doesn't show this error, and how it's shared among the steps is unknown.", "That check is of clean faces. Among spectators only two values were checked, water's binding among O on Ru and CO's barrier to burning among O on Rh (with 0.44 of a layer, against the measured 0.5), and the mean absolute error was 0.18 eV (20% of the mean size) in rev-vdW-DF2, 0.33 (37%) in r²SCAN+rVV10, 0.18 (21%) in optB88-vdW and 0.27 (30%) in RPBE. These are too few for a pass.", "A lower arrangement may exist. A fragment that is no step's reactant has seldom had such a start.", "Of 161 random states and tops on covered faces, a search twice as long from another seed found one lower by over 0.1 eV for 29 (18%), by 1.12 eV at most, and only a higher one for 25. It found one for 1 of the 2 that had none.", "In 14 random cases with no spin in the narrower cells, VASP's r²SCAN+rVV10 gave the saddles' heights over their two ends within 0.008 eV of this program's on average (1.0% of their mean size), and 0.04 eV at worst."], "search": "The learned potential PET-MAD relaxed 56 starts, and then 32 changes to the lowest. The starts brought the free molecule down onto the layer or into a hole in it, or took its poses from the clean face, so a lower form may lie behind a barrier. Another learned potential relaxed the lowest again. DFT relaxed 3 of the proposed structures.", "reaction": "Rh(EtCp)(cod)(g) → Rh(EtCp)(cod)*", "its_energy_eV": {"covered": {"rev-vdW-DF2": -1.35, "r²SCAN+rVV10": -1.56, "optB88-vdW": -1.66, "RPBE": 0.1, "range": "1.76 eV, 151% of their mean size (0.31 eV without RPBE)", "signs": "differ, but only by RPBE's"}, "clean": {"rev-vdW-DF2": -1.56, "r²SCAN+rVV10": -1.96, "optB88-vdW": -1.63, "RPBE": 0.37}}, "rise_from_the_clean_face_eV": {"rev-vdW-DF2": 0.21, "r²SCAN+rVV10": 0.4, "optB88-vdW": -0.03, "RPBE": -0.27, "range": "0.67 eV, 295% of their mean size (0.43 eV without RPBE)", "signs": "differ, but only by RPBE's"}, "in_rev-vdW-DF2": {"bonded": "it lies clear of the slab", "bonded_on_the_clean_face": "C to 1 Rh (×2)", "bonds_to_the_slab_Å": "none, and the nearest contact is 2.83 Å", "own_bonds_Å": {"C2–C6": 1.53, "Rh1–C9": 2.25, "C6–C9": 1.5, "Rh1–C10": 2.19, "C9–C10": 1.45, "Rh1–C12": 2.25, "C10–C12": 1.43, "Rh1–C14": 2.25, "C12–C14": 1.43, "Rh1–C16": 2.25, "C9–C16": 1.43, "C14–C16": 1.43, "Rh1–C18": 2.16, "Rh1–C20": 2.17, "C18–C20": 1.41, "C20–C22": 1.52, "C22–C25": 1.54, "Rh1–C28": 2.18, "C25–C28": 1.51, "Rh1–C30": 2.18, "C28–C30": 1.41, "C30–C32": 1.52, "C18–C35": 1.51, "C32–C35": 1.54}, "bader_charge_e": 0.6, "bader_charges_e": {"Rh1": 0.5, "C2": 0.03, "C6": 0.07, "C9": -0.06, "C10": -0.11, "C12": -0.08, "C14": -0.08, "C16": -0.08, "C18": -0.08, "C20": -0.09, "C22": 0.05, "C25": 0.05, "C28": -0.09, "C30": -0.09, "C32": 0.05, "C35": 0.06}, "work_function_eV": {"the_layer_alone": 6.37, "with_it": 4.62}, "wavenumbers_cm-1": "17 30 32 47 55 57 59 65 84 126 149 168 178 210 226 240 260 298 322 328 348 351 365 424 426 459 489 542 556 575 618 671 677 754 762 763 778 809 810 824 832 839 853 861 874 889 899 930 944 961 968 974 994 1012 1032 1041 1049 1054 1056 1071 1139 1157 1168 1185 1202 1210 1220 1223 1241 1281 1286 1291 1315 1321 1334 1351 1355 1358 1371 1385 1412 1416 1419 1433 1444 1452 1458 1458 1461 1473 2891 2901 2902 2938 2949 2953 2956 2960 2961 2988 2998 3009 3015 3020 3020 3028 3034 3119 3132 3147 3151", "to_the_nearest_spectators_Å": ["H17–O(l) 2.27", "H29–O(l) 2.44", "H34–O(l) 2.67"], "structure_Å": "Rh1 0.00 0.00 4.92; C2 -2.96 2.51 4.13; H3 -1.97 2.68 3.68; H4 -3.42 3.49 4.34; H5 -3.59 2.02 3.37; C6 -2.87 1.68 5.41; H7 -2.34 2.24 6.20; H8 -3.89 1.50 5.80; C9 -2.20 0.35 5.23; C10 -1.65 -0.48 6.28; H11 -1.63 -0.23 7.34; C12 -1.22 -1.72 5.71; H13 -0.79 -2.56 6.25; C14 -1.42 -1.63 4.30; H15 -1.17 -2.39 3.56; C16 -2.03 -0.37 4.01; H17 -2.29 -0.01 3.02; C18 0.84 1.68 5.99; H19 0.16 1.91 6.82; C20 1.69 0.56 6.16; H21 1.58 -0.01 7.09; C22 3.02 0.39 5.45; H23 3.46 1.38 5.24; H24 3.73 -0.11 6.13; C25 2.90 -0.43 4.15; H26 3.74 -0.20 3.46; H27 2.99 -1.50 4.39; C28 1.59 -0.23 3.45; H29 1.27 -1.05 2.80; C30 0.96 1.02 3.25; H31 0.18 1.06 2.48; C32 1.56 2.36 3.64; H33 2.65 2.30 3.58; H34 1.25 3.11 2.89; C35 1.08 2.82 5.03; H36 1.81 3.53 5.47; H37 0.14 3.38 4.92; O(l) -1.97 1.20 1.13; O(l) -0.54 -1.15 1.16; O(l) -0.70 3.60 1.14"}, "notes": ["Rh(EtCp)(cod)* is bound differently on the clean face (C to 1 Rh (×2)), so the two faces' values are of unlike states."], "doubts": ["Some of these results are doubtful; see the notes after them."], "notes_on_the_results": {"doubts": ["Rh(EtCp)(cod)* has no bond to the surface, but a Bader charge of +0.60 e in rev-vdW-DF2. The energy of such a transfer of charge depends on the cell's area, and these functionals tend to overstate it."]}, "run_times": ["a search for a fragment's layers with the learned potential PET-MAD (133 atoms): 1,316 s on 16 vCPUs (AMD EPYC).", "anneals by molecular dynamics, and relaxations with a learned potential, and not DFT (112 atoms): 91 s on one shared H100.", "relaxations with a learned potential, and not DFT, 2 runs (112 to 149 atoms): 1 s each on one shared H100.", "rev-vdW-DF2 relaxation of a slab in our DFT code, 7 runs (112 to 149 atoms): 83 to 2,395 s each on 16 vCPUs (AMD EPYC, Intel Xeon).", "rev-vdW-DF2 single point on a slab in our DFT code, with a search for lower electronic states, 4 runs (112 to 149 atoms): 72 to 1,864 s each on 16 vCPUs (AMD EPYC, Intel Xeon).", "a search for a fragment's poses with the learned potential PET-MAD (137 atoms): 1,999 s on 16 vCPUs (Intel Xeon).", "a search for a fragment's poses among spectators with the learned potential PET-MAD (149 atoms): 490 s on 16 vCPUs (AMD EPYC).", "r²SCAN+rVV10 single point on a slab in our DFT code, with a search for lower electronic states, 2 runs (112 to 149 atoms): 408 to 751 s each on 16 vCPUs (AMD EPYC, Intel Xeon).", "optB88-vdW single point on a slab in our DFT code, with a search for lower electronic states, 2 runs (112 to 149 atoms): 104 to 143 s each on 16 vCPUs (AMD EPYC).", "RPBE single point on a slab in our DFT code, with a search for lower electronic states, 2 runs (112 to 149 atoms): 100 to 127 s each on 16 vCPUs (AMD EPYC).", "rev-vdW-DF2 force constants of an adsorbate by finite differences in our DFT code, 7 runs (149 atoms): 1,405 to 5,692 s each on 16 vCPUs (AMD EPYC, Intel Xeon)."]}